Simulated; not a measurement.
{"property": "XPS core-level shifts at a defect", "host": "α-Al₂O₃", "formula": "Al2O3", "space_group": "R-3c", "defect": "Ca on a site of Al next to F on a site of O", "symbol": "Ca_Al–F_O(-2)", "charge": -2, "series": ["Core-level shifts of F in α-Al₂O₃", "Core-level shifts of Ca in α-Al₂O₃", "Core-level shifts of the host's atoms around a guest on a site of Al next to F on a site of O in α-Al₂O₃"], "method": "Every value is calculated by DFT, and not measured, in the plane-wave PAW program VASP 6.6.1. The cell has 190 sites, on a lattice from r²SCAN in our DFT code, with one mean-value k-point, a cutoff of 410 eV and the PAW files Al_GW, Ca_sv, F and O. The start is the lowest state of this charge in an earlier search of many sites, shapes and spins, in r²SCAN and HSE06. Its relaxation is in the meta-GGA r²SCAN, as a closed shell. That state's bonds, charges and core levels are used to choose at most three atoms, within 5.5 Å of the defect. On that structure, r²SCAN, the screened hybrid HSE06 and the GGA PBEsol give each one's binding energy as the difference of two total energies (ΔSCF), without and with a whole core hole. Its electron leaves the cell, the valence electrons relax, and the atoms and the other core electrons are held. The hole has no spin, and there is no spin–orbit coupling. Such an energy holds a constant of the PAW file, so only its shift is given, from a reference in the same supercell. Our own code aligns each cell with the perfect one by its far atoms' core levels, and takes out the potential of a charged defect's images, as Kumagai and Oba's point charges (Phys. Rev. B 89, 195205) in the crystal's calculated static permittivity. Bader charges are from critic2, with the smooth valence density summed in the whole density's basins, so they can differ from all-electron ones. The warm-ups start from neutral atoms' density, which in a charged cell draws a harmless warning from VASP's mixer (BRMIX).", "definitions": "A positive shift is to a higher binding energy. It's that between two peaks of one sample, with one Fermi level, in the limit of few defects. A defect that moves the Fermi level also moves all the peaks together, which isn't counted. A charged defect's own potential is counted, with no screening by free carriers or by a nearby defect of the other sign. The initial-state part is from the Kohn–Sham core level in the ground state, and the screening part is the rest, which is negative where the electrons screen the hole better than at the reference. The final state is the one that an SCF with a closed shell reached, and there are no satellites, widths or intensities. Few atoms lie beside a dilute defect, so a shift doesn't show that its peak could be seen. A small v is a vacancy.", "lab_check": "This method missed its lab check, whose mark was a mean miss of 25%. On 36 shifts of a host's atom with one or two known bonds changed, r²SCAN's mean miss was 0.63 eV, or 56% of the measured shifts' mean size (59% in HSE06 and 52% in PBEsol). Of the 34 that were measured at 0.3 eV or more, it gave 33 the right sign and 1 almost no shift, but it gave the smaller shift of Si–H in silicon the wrong sign. All are lines of O, C, Si, Ge or As, so no metal's line was checked, and none was measured at a lone defect in a bulk crystal. They are of the same bond at a surface, at an interface or in a film, where its strain, screening and charge differ. Our shift was too large in 13 of the 14 where our defect was charged (mostly O–H), and too small in 15 of the 22 where it was neutral. On 6 shifts between two forms of a guest, mostly in heavily doped or implanted samples, r²SCAN's mean miss was 2.55 eV (89%), with every sign right. Most of that miss is from two shifts in SiO₂ between forms of opposite charge, which it made about 2.5 times too large.", "known_error": "In our tests in r²SCAN, a cell about twice as large moved 35 shifts at 16 charged defects by a mean 0.02 eV (1.5% of their mean size) and at most 0.08, and 12 shifts at 6 neutral ones by a mean 0.04 eV (6%) and at most 0.15, at a deep defect in silicon. A cutoff of 600 eV with harder PAW files for the light elements moved 20 shifts by a mean 0.01 eV (0.7%). Like atoms' core levels in the perfect cells differ by up to 0.04 eV, and mostly by under 0.01, so a shift of under 0.1 eV means little. Searching 61 defects again, with three times the random moves, found a lower state at 7 of their 183 stable charges (4%).", "notes": ["In our tests on a few gas molecules, the frozen core of this PAW file for Al put two Al 2p shifts a mean 0.15 eV (12%) off all-electron ΔSCF's in PySCF."], "lines": [{"line": "F 1s", "atom": "F1", "which": "the defect's own F", "neighbours_in_r²SCAN": "2 Al at 1.79 to 2.02 Å, 1 Ca at 2.18 Å and 4 O at 2.19 to 2.33 Å", "Bader_charge_in_r²SCAN_e": -0.94, "against": "the line of F_O(+1) in the same crystal", "shift_eV": {"r²SCAN": -4.31, "HSE06": -4.28, "PBEsol": -4.09}, "agreement_between_methods": "The three methods agree on the sign. They span 0.22 eV, or 5% of their mean size.", "parts_in_r²SCAN_eV": {"initial_state": -4.24, "screening": -0.07}, "alignment_and_images_included_in_r²SCAN_eV": -0.97, "reference_sites_in_r²SCAN": [{"neighbours": "4 Al at 1.94 to 2.18 Å", "Bader_charge_e": -0.94}]}, {"line": "Ca 2p", "atom": "Ca2", "which": "the defect's own Ca", "neighbours_in_r²SCAN": "5 O at 2.11 to 2.42 Å and 1 F at 2.18 Å", "Bader_charge_in_r²SCAN_e": 1.44, "against": "the line of Ca_Al(-1) in the same crystal", "shift_eV": {"r²SCAN": -0.7, "HSE06": -0.69, "PBEsol": -0.66}, "agreement_between_methods": "The three methods agree on the sign. They span 0.04 eV, or 6% of their mean size.", "parts_in_r²SCAN_eV": {"initial_state": -0.1, "screening": -0.6}, "alignment_and_images_included_in_r²SCAN_eV": -0.3, "reference_sites_in_r²SCAN": [{"neighbours": "6 O at 2.08 to 2.29 Å", "Bader_charge_e": 1.49}]}, {"line": "Al 2p", "atom": "Al3", "which": "the Al whose bonds the defect changes most, or one of several such, which is on or near a site of its own, 1.8 Å from the nearest part of the defect", "neighbours_in_r²SCAN": "1 F at 1.79 Å and 5 O at 1.89 to 2.02 Å", "Bader_charge_in_r²SCAN_e": 2.44, "against": "the line of Al in the perfect crystal", "shift_eV": {"r²SCAN": -1.13, "HSE06": -1.07, "PBEsol": -1.08}, "agreement_between_methods": "The three methods agree on the sign. They span 0.06 eV, or 5% of their mean size.", "parts_in_r²SCAN_eV": {"initial_state": -0.57, "screening": -0.56}, "alignment_and_images_included_in_r²SCAN_eV": -0.62, "reference_sites_in_r²SCAN": [{"neighbours": "6 O at 1.86 to 1.97 Å", "Bader_charge_e": 2.51}]}], "structure_in_r²SCAN": {"shape": "One F lies between the sites, with 2 Al at 1.79 to 2.02 Å, 1 Ca at 2.18 Å and 4 O at 2.19 to 2.33 Å. One Ca lies 0.35 Å from a 6-fold site of Al, with 5 O at 2.11 to 2.42 Å and 1 F at 2.18 Å. A 4-fold site of O is empty, 1.48 Å from the F and 1.58 Å from the Ca. Those two atoms are 2.18 Å apart.", "largest_force_eV_per_Å": 0.02, "triplet_above_the_closed_shell_at_this_structure_and_k_point_eV": 2.07, "nearest_and_most_shifted_atoms": {"columns": "atom, x, y and z (Å from the defect's middle), Bader charge (e), and initial-state shift (eV; Al 2p, Ca 2p, F 1s and O 1s) from its own site in the perfect crystal, or for one of the defect's own atoms from its reference", "rows": ["F1 0.201 1.024 0.428 -0.94 -4.24", "Ca2 0.318 -1.123 0.055 +1.44 -0.10", "Al3 0.342 1.496 -1.292 +2.44 -0.57", "Al4 -1.889 0.125 -1.764 +1.35 -1.62", "Al5 0.394 1.419 2.397 +2.52 -0.37", "Al6 -2.069 0.124 0.838 +2.43 -0.80", "O7 2.352 -1.134 -0.519 -1.63 -1.47", "O8 -0.458 -3.004 -0.534 -1.63 -1.44", "O9 -1.404 1.627 1.787 -1.66 -1.00", "O10 1.380 -0.064 1.936 -1.63 -1.82", "O11 -1.147 -1.198 1.774 -1.64 -1.21", "O12 2.204 1.396 -0.562 -1.67 -1.17", "O13 -0.384 3.068 -0.529 -1.67 -0.77", "O14 1.134 -2.628 1.770 -1.64 -1.36", "O15 1.340 2.869 1.684 -1.67 -0.60", "O16 -2.787 -1.226 -0.467 -1.71 -0.89"]}, "references": {"Ca_Al(-1)": "One Ca lies on a 6-fold site of Al, with 6 O at 2.08 to 2.29 Å.", "F_O(+1)": "One F lies on a 4-fold site of O, with 4 Al at 1.94 to 2.18 Å."}, "primitive_cell_Å": ["-4.7596 0.0000 0.0000", "2.3798 -4.1219 0.0000", "-2.3798 1.3740 4.3321"], "supercell_matrix": [[-2, -3, -1], [0, 2, -1], [3, 0, -1]], "nearest_image_Å": 12.7}, "run_times": ["r²SCAN relaxation in VASP, with core levels and a triplet's single point, 3 runs (190 atoms): 535 to 854 s each on 16 vCPUs (AMD EPYC, Intel Xeon).", "r²SCAN relaxation of the perfect cell in VASP, with core levels and Bader charges (190 atoms): 284 s on 16 vCPUs (AMD EPYC).", "r²SCAN single point in VASP, and its Bader charges in critic2, 4 runs (190 atoms): 166 to 297 s each on 16 vCPUs (AMD EPYC).", "r²SCAN single points without a core hole and with each, in VASP, from a semilocal warm-up, 5 runs (190 atoms): 305 to 987 s each on 16 vCPUs (AMD EPYC).", "HSE06 single point without a core hole, in VASP, from a semilocal warm-up, 4 runs (190 atoms): 828 to 1,364 s each on 16 vCPUs (AMD EPYC, Intel Xeon).", "HSE06 single point with a core hole, in VASP, from a semilocal warm-up, 7 runs (190 atoms): 823 to 1,274 s each on 16 vCPUs (AMD EPYC, Intel Xeon).", "PBEsol single points without a core hole and with each, in VASP, from a semilocal warm-up, 5 runs (190 atoms): 177 to 857 s each on 16 vCPUs (AMD EPYC).", "PBEsol single point without a core hole, in VASP, from a semilocal warm-up (190 atoms): 63 s on 16 vCPUs (Intel Xeon)."]}